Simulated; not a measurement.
{"formula": "Sn2P2S6", "space_group": "Pc", "property": "relaxed structure and ground state", "method": {"name": "MS2", "program": "VASP 6.6.1", "in_general": "The crystal is relaxed with density functional theory in VASP, a plane-wave PAW code, using MS2, a meta-GGA functional, with spin. DFT starts from a learned potential's guess (PET-MAD or PET-OMat) where that lies near the starting structure, and from the starting structure too where the guess goes far. A few collinear magnetic orders are tried wherever a moment survives, and the relaxation keeps the starting symmetry unless such an order lowers it. All this is at 0 K, for perfectly ordered crystals, without zero-point energy, spin–orbit coupling, a Hubbard U or long-range dispersion forces. VASP gives the energies, forces and stresses, and our own optimiser moves the atoms and the cell, with the stress corrected for the finite cutoff. In our tests, runs on one structure settled in states up to 0.17 eV per atom apart, and volumes were up to 8% too small."}, "notes": ["Its formula, as written here, counts as 2 formula units."], "structure": {"cell": {"a": 6.567, "b": 7.579, "c": 11.586, "beta": 124.08}, "sites": [["Sn", "2a", 0, 0.1038, 0], ["Sn", "2a", 0.4455, 0.3725, 0.5079], ["P", "2a", 0.0717, 0.3628, 0.645], ["P", "2a", 0.3235, 0.1491, 0.776], ["S", "2a", 0.102, 0.0483, 0.26], ["S", "2a", 0.2987, 0.4484, 0.1534], ["S", "2a", 0.4798, 0.0714, 0.6742], ["S", "2a", 0.5581, 0.2421, 0.9698], ["S", "2a", 0.8432, 0.2504, 0.456], ["S", "2a", 0.8992, 0.4498, 0.7338]], "relaxed_in": "MS2", "starting_structure": "a measured one from the Crystallography Open Database", "before_relaxation": {"space_group": "Pc", "cell": {"a": 6.513, "b": 7.488, "c": 11.31, "beta": 124}, "sites": [["Sn", "2a", 0, 0.1144, 0], ["Sn", "2a", 0.4363, 0.3755, 0.5009], ["P", "2a", 0.0682, 0.3608, 0.6566], ["P", "2a", 0.322, 0.1447, 0.7904], ["S", "2a", 0.0979, 0.052, 0.278], ["S", "2a", 0.2975, 0.4483, 0.1672], ["S", "2a", 0.4813, 0.0633, 0.6877], ["S", "2a", 0.5606, 0.2437, 0.9879], ["S", "2a", 0.8361, 0.2511, 0.4628], ["S", "2a", 0.8992, 0.4462, 0.7518]]}}, "values": {"volume_Å3_per_atom": 23.88, "density_g_per_cm3": 3.42, "formation_energy_eV_per_atom": -0.385, "band_gap_eV": 2.15, "least_direct_gap_eV": 2.29, "magnetic_order": "none"}, "measured": ["Measured at an unlisted temperature: a = 6.513 Å, b = 7.488 Å, c = 11.310 Å and β = 124.00° (Zeitschrift für Naturforschung B 29, 312, 1974; COD 7222638). The relaxed volume is 4.5% larger. In the measured cell, the relaxed fractional coordinates put every atom within 0.19 Å of its measured place."], "notes_on_the_results": {"notes": ["Relaxed Sn₂P₂S₆ (its formula unit is taken as SnPS₃): space group Pc, 20 atoms in the primitive cell, 23.88 Å³ per atom, 3.42 g/cm³", "Neighbours: Sn1 and Sn2 have 5 S at 2.71 to 3.15 Å [2 more S at 3.39 to 3.48 Å]. P1 and P2 have 3 S at 2.01 to 2.04 Å and 1 P at 2.20 Å. S1 and S6 have 1 P at 2.02 Å and 1 Sn at 2.71 to 2.73 Å (P–S–Sn 86 to 94°). S2 has 1 P at 2.03 Å and 2 Sn at 2.73 and 3.15 Å. S3, S4 and S5 have 1 P at 2.01 to 2.04 Å and 2 Sn at 2.82 to 3.13 Å. The shortest Sn–P distance is 3.29 Å.", "DFT ends in this structure both from the starting structure and from a learned potential's guess.", "Formation energy: −0.385 eV per atom, from white Sn (space group I4_1/amd; MS2 puts this form 43 meV per atom lower than grey Sn), black P (space group Cmce; measured enthalpies usually start from red P or else from white P, which lies higher) and orthorhombic S₈ (space group Fddd).", "Magnetism: no moments survive from a start with parallel spins.", "Band gap (MS2): 2.15 eV, indirect, from a point near k = (0, 0.29, 0) to a point near k = (0.5, 0.21, 0). The least direct gap is 2.29 eV, at a point near k = (0.46, 0, −0.87). Here k is in the reciprocal axes of the conventional cell."]}, "run_times": {"this_calculation": ["VASP, MS2 single point, 2 runs (20 atoms, 12 k-points, spin-polarised, light settings): 7.2 to 8.9 min each on 4 vCPUs.", "The learned potential PET-OMat, finite-difference Hessian to precondition DFT's relaxation, 3 runs (20 atoms): 16 to 19 s each on 4 vCPUs (AMD EPYC), summing to 52 s.", "VASP, MS2 relaxation, 3 runs (20 atoms): from 12 min (12 k-points, 8 steps) to 22 min (54 k-points, 4 steps) on 16 vCPUs, summing to 49 min.", "VASP, MS2 single point with band energies (20 atoms, 24 k-points, bands at 137 k-points): 19 min on 16 vCPUs (AMD EPYC).", "Together these used 19 vCPU-hours."]}}